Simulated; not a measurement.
{"formula": "Ag4Zn", "space_group": "I4/m", "property": "relaxed structure and formation energy", "method": {"name": "r²SCAN", "program": "dft", "known_error": "On alloys and other crystals with few anions or none in our tests, it missed measured formation enthalpies by 0.05 eV per atom and volumes by 1.5% on average. Its competing phases and elements may have used any of our builds. Put on one zero, their energies agreed within 0.13 meV per atom in nine of ten, but about one magnetic run in fifty ended in another state."}, "notes": ["A learned potential took the relaxation's first steps, and DFT finished it. No distortion of lower symmetry was looked for, except any that an order of spins or orbitals brings, so the crystal may be unstable against one.", "The hull is built from a list of measured and predicted phases of these elements, in the same method. Most of those were relaxed by a learned potential and then loosely by DFT, which in a few left the potential's cell as it was.", "In our tests the cohesive energies of 22 transition metals missed by 0.4 eV per atom on average, and a compound carries its elements' errors in proportion.", "The states at the Fermi level are averaged over about 0.1 eV.", "The formation energy is relative to fcc Ag and hcp Zn."], "structure": {"cell": {"a": 6.382, "c": 4.087}, "sites": [["Ag", "8h", 0.202, 0.3964, 0], ["Zn", "2a", 0, 0, 0]], "relaxed_in": "r²SCAN", "before_relaxation": {"source": "a calculated one from the Alexandria database", "space_group": "I4/m", "cell": {"a": 6.541, "c": 4.032}, "sites": [["Ag", "8h", 0.2035, 0.3991, 0], ["Zn", "2a", 0, 0, 0]]}}, "values": {"formation_energy_eV_per_atom": -0.007, "energy_above_hull_meV_per_atom": 16, "cohesive_energy_eV_per_atom": 2.6, "band_gap_eV": 0.0, "states_at_fermi_level_per_eV_per_atom": 0.26, "unenhanced_sommerfeld_coefficient_mJ_per_K2_per_mol_of_atoms": 0.61, "density_g_per_cm3": 9.91, "volume_Å3_per_atom": 16.65, "magnetic_order": "none", "dimensions_of_bonding": 3, "is_polar": false, "nearest_neighbours_Å": {"Ag–Ag": 2.84, "Ag–Zn": 2.84}, "neighbours": {"Ag": "9 Ag at 2.84 to 2.90 Å and 3 Zn (1 at 2.84 and 2 at 2.87 Å) [cuboctahedron]", "Zn": "12 Ag (4 at 2.84 and 8 at 2.87 Å) [cuboctahedron]"}, "lowest_mixture_of_other_formulas": [{"formula": "Ag2Zn", "space_group": "P-62m", "share_of_atoms": 0.6, "formation_energy_eV_per_atom": -0.038, "structure_is_from": "Alexandria"}, {"formula": "Ag", "share_of_atoms": 0.4}], "energy_above_that_mixture_meV_per_atom": 16}, "notes_on_the_results": {"notes": ["Another structure of this formula, one from Alexandria in space group Immm, lies 1 meV per atom above the crystal, which counts as a tie, and has nearly the same volume.", "No lower state came from starting with parallel spins."]}, "run_times": {"relaxation_and_ground_state": ["The learned potential PET-MAD, first guess at the structure, which DFT may not use (5 atoms): 12 s on 4 vCPUs (AMD EPYC).", "r²SCAN single point, 5 runs (5 atoms): from 5 s (108 k-points, spin-polarised) to 13 s (1,215 k-points) on 4 vCPUs (AMD EPYC), summing to 40 s.", "r²SCAN relaxation (5 atoms, 500 k-points, 6 steps): 14 s on 4 vCPUs (AMD EPYC).", "r²SCAN relaxation (5 atoms, 1,215 k-points, 7 steps): 11 s on 16 vCPUs (AMD EPYC).", "r²SCAN single point with band energies (5 atoms, 640 k-points, bands at 366 k-points): 31 s on 4 vCPUs (AMD EPYC).", "Together these used 9.4 vCPU-minutes."]}}